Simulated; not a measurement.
{"formula": "SrLaAsS", "space_group": "R3m", "property": "dielectric response", "method": {"name": "r²SCAN perturbation theory for the field, and r²SCAN+rVV10 finite displacements for the vibrations, at 0 K", "program": "dft", "known_error": "In our tests against measurements, in r²SCAN, electronic permittivities of main-group and closed-shell compounds were typically 4% too high (65 crystals), and static ones under 20 were 4% off (85, mostly measured at room temperature)."}, "notes": ["In our tests on crystals that have gaps under 1.5 eV and no Pb or Bi, the electronic permittivity was up to 40% off.", "The indices and the reflectance, at normal incidence, hold well below the gap and above the vibrations, and the polarisability is by Clausius and Mossotti's relation. A single permittivity is a mean over directions, and the single index and the reflectance follow from the mean electronic permittivity. The principal indices are listed lowest first, and the birefringence is their spread.", "Tensors have x along a and y in the plane of a and b, and a Born tensor is that of the atom at its site's listed position, with a row for each direction of the field.", "The listed frequencies are harmonic, at Γ and transverse, with each degenerate set given once. Stability away from Γ wasn't calculated.", "The static permittivity is for a cell that keeps its shape, so it leaves out any part from a piezoelectric strain."], "caution": "Some of these results are doubtful; see the notes after them.", "structure": {"cell": {"a": 4.339, "c": 21.114}, "sites": [["Sr", "3a", 0, 0, 0], ["La", "3a", 0, 0, 0.4989], ["As", "3a", 0, 0, 0.7552], ["S", "3a", 0, 0, 0.2475]], "relaxed_in": "r²SCAN+rVV10", "starting_structure": "a calculated one from the Alexandria database"}, "values": {"static_permittivity": 19.3, "electronic_permittivity": 7.63, "ionic_permittivity": 11.6, "refractive_index": 2.76, "principal_refractive_indices": [2.601, 2.84, 2.84], "birefringence": 0.239, "reflectance_below_the_gap": 0.219, "electronic_polarisability_Å3_per_formula_unit": 18.9, "static_permittivity_tensor": [[21.1, 0, 0], [0, 21.1, 0], [0, 0, 15.5]], "electronic_permittivity_tensor": [[8.07, 0, 0], [0, 8.07, 0], [0, 0, 6.77]], "born_charges_e": [{"site": "Sr", "mean": 2.52, "tensor": [[2.31, 0, 0], [0, 2.31, 0], [0, 0, 2.92]]}, {"site": "La", "mean": 3.92, "tensor": [[4.44, 0, 0], [0, 4.44, 0], [0, 0, 2.88]]}, {"site": "As", "mean": -3.48, "tensor": [[-3.83, 0, 0], [0, -3.83, 0], [0, 0, -2.79]]}, {"site": "S", "mean": -2.95, "tensor": [[-2.92, 0, 0], [0, -2.92, 0], [0, 0, -3.01]]}], "infrared_active_frequencies_cm-1": [98, 145, 155, 169, 171, 213], "permittivity_that_each_adds": [0.66, 6.05, 2.37, 1.99, 0.22, 0.33], "other_optical_frequencies_cm-1": [], "highest_polar_longitudinal_frequency_cm-1": 256}, "ground_state": {"method": "r²SCAN+rVV10", "program": "dft", "energy_above_hull_meV_per_atom": 75, "magnetic_order": "none"}, "notes_on_the_results": {"notes": ["The least direct gap is only 1.24 eV in r²SCAN+rVV10, whose gaps are usually too narrow, so the electronic permittivity and the figures that grow with it may be too large. In our tests r²SCAN's ε∞ was 7% above measurement in GaAs, but 29% in Cu₂O, whose band edge has d states.", "Of the 11.6 that the ions add to the mean permittivity, 6.05 comes from the vibration at 145 cm⁻¹ (kinetic energy 70% As, 15% Sr and 13% La), 2.37 from that at 155 cm⁻¹ (45% Sr, 41% As and 12% S) and 1.99 from that at 169 cm⁻¹ (87% S). The lowest vibration that adds 0.1 or more is at 98 cm⁻¹ (54% Sr and 45% La), and adds 0.66. The polar vibrations' mean frequency, weighted by what each adds and taken over inverse squares, is 147 cm⁻¹.", "The lowest optical vibration's kinetic energy is 54% Sr and 45% La, and the highest one's 76% S and 24% As.", "The remaining notes are on the crystal's structure and ground state.", "At its size, the gap in r²SCAN+rVV10 is typically 20 to 40% too narrow, by our tests, and can be under half the real one."]}, "run_times": {"this_property": ["r²SCAN+rVV10 finite-difference Γ-point phonons with their ground state (4 atoms, 196 k-points): 13 s on 16 vCPUs (AMD EPYC).", "r²SCAN DFPT permittivity and Born charges with their ground state (4 atoms, 196 k-points, further k-points of its own for the field's response): 26 s on 4 vCPUs (AMD EPYC).", "Together these used 5.2 vCPU-minutes."]}}